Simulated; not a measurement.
{"formula": "Pd3Pb2Te2", "space_group": "Pmmn", "property": "Seebeck coefficient against doping and temperature", "of": {"carriers": "electrons"}, "method": {"name": "Boltzmann equation at a constant relaxation time, on HSE06's bands with spin–orbit coupling, as our own script fitted them to its levels and r²SCAN's", "program": "The DFT code and BoltzTraP2 26.3.1", "known_error": "In our tests on five undoped semimetals at 300 K, it had the wrong sign in two, and missed the measured coefficients by 8 to 79 μV/K, while it gave another, Fe₂VAl, a false gap of about 1 eV. In later tests with the DFT code on ScAs and WSi₂, whose bands overlap by over 1 eV, it had the right signs, and missed their small coefficients by up to 7 μV/K. Our only test on a doped crystal whose bands overlap by over 0.1 eV in r²SCAN was Cu₃SbSe₄, which is really a semiconductor, and there it missed measured coefficients by up to 370 μV/K."}, "notes": ["Each mass is that of one parabolic band with as many electrons and the same conductivity or Seebeck coefficient. Those are of the electrons alone, and count the undoped crystal's own among them.", "The values without an axis are for grains of all orientations side by side.", "While one sign of carrier conducts, the coefficient depends on how the relaxation time changes with energy, and not on its length. The second set of values has scattering in proportion to the density of states, which in doped crystals missed measurements by more, nearly always falling short, and sometimes had the wrong sign. Among undoped semimetals it had the measured sign in CoSi, NbP, NbAs, TaAs and ScAs, but on r²SCAN's bands not in Fe₂VAl.", "Doping only moves the Fermi level in the static crystal's bands, which is crude at 10²¹ per cm³. Phonon drag and polarons are left out, and whether the crystal can be so doped or so heated isn't calculated."], "caution": "Some of these results are doubtful; see the notes after them.", "structure": {"origin_choice": 2, "cell": {"a": 5.99, "b": 8.66, "c": 6.608}, "sites": [["Pd", "2a", 0.25, 0.25, 0.1943], ["Pd", "4c", 0, 0, 0], ["Pb", "2a", 0.25, 0.25, 0.7539], ["Pb", "2b", 0.25, 0.75, 0.8055], ["Te", "4e", 0.25, 0.5385, 0.3213]], "relaxed_in": "r²SCAN", "starting_structure": "a measured one from the Crystallography Open Database"}, "values": {"seebeck_coefficient_microvolt_per_K": null}, "ground_state": {"method": "r²SCAN", "program": "dft", "energy_above_hull_meV_per_atom": 3, "magnetic_order": "none"}, "notes_on_the_results": {"notes": ["The interpolation misses further points by about 16 meV, which is more than our check allows. So the figures are only a guide, and aren't counted as this crystal's values.", "The bands are r²SCAN's, corrected by a fit to HSE06's own levels at 50 k-points. Near the edges the fit misses a point that is left out of it by about 5 meV, on average.", "The bands have an overlap of 1.28 eV, against an overlap of 1.19 eV in r²SCAN with spin–orbit coupling. A narrow gap or an overlap can change much with the method, and these results with it. HSE06 was made self-consistent on a thin k-mesh, which can widen a narrow gap by about 0.05 eV.", "Within 0.3 eV of their bottom, the conduction bands have minima at Γ (one valley) and at Γ (one valley, 0.24 eV higher).", "BoltzTraP2 interpolated the bands from 692 k-points that symmetry leaves distinct, and misses further points in and around the overlap by about 16 meV.", "If the real crystal has a gap, even HSE06 may leave it too narrow or closed, since the structure was relaxed without one, which can move the bonds that set it.", "The undoped crystal's own electrons and holes change the coefficient by 10 μV/K or more up to 10²¹ per cm³ at 300 K, up to 10²¹ at 600 K and up to 10²¹ at 900 K, and the second set's often at heavier doping and lower temperature too. Those values hang on the overlap, and on giving electrons and holes the same relaxation time.", "The undoped values hang on the overlap, and the coefficient above all on the assumption that electrons and holes have the same relaxation time.", "The highest power factor is sought among the dopings of 10¹⁷ to 10²¹ per cm³ that give the coefficient the carriers' own sign, and leave the Fermi level within 0.5 eV of the overlap. At 300, 600 and 900 K it is still rising at one of those limits. At 300, 600 and 900 K its coefficient is under 100 μV/K in size, so the carriers' own conduction of heat would leave a poor thermoelectric.", "The remaining notes are on the crystal's structure and ground state.", "Its volume ends 6% larger than in the measured structure from which it began, which is beyond the usual error.", "Learned potentials relaxed some other structures of this formula and put them higher, and DFT didn't calculate them, so one may still be lower."]}, "run_times": {"this_property": ["r²SCAN+SOC single point with band energies, 17 runs (14 atoms, 160 k-points): from 39 s (bands at 8 k-points) to 3.2 min (bands at 64 k-points) on 16 vCPUs (Intel Xeon), summing to 33 min.", "Gaussian-process model of a hybrid's correction to the bands, 4 runs: 1 s each on 4 vCPUs (Intel Xeon), summing to 4 s.", "HSE06+SOC single point with band energies, 7 runs (14 atoms, 18 k-points, bands at 6 k-points, light settings): 73 s to 3.4 min each on 32 vCPUs, summing to 18 min.", "BoltzTraP2, band interpolation and Boltzmann transport (14 atoms, 16 bands, 692 irreducible k-points): 13 s on 4 vCPUs (Intel Xeon).", "BoltzTraP2, band interpolation and search for valleys (14 atoms, 16 bands, 692 irreducible k-points): 10 s on 4 vCPUs (Intel Xeon).", "Together these used 18 vCPU-hours."]}}